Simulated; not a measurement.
{"formula": "LaRh2", "space_group": "Fd-3m", "property": "relaxed structure and ground state", "method": {"name": "LAK", "program": "VASP 6.6.1", "in_general": "The crystal is relaxed with density functional theory in VASP, a plane-wave PAW code, using LAK, a meta-GGA functional, with spin. DFT starts from a learned potential's guess (PET-MAD or PET-OMat) where that lies near the starting structure, and from the starting structure too where the guess goes far. A few collinear magnetic orders are tried wherever a moment survives, and the relaxation keeps the starting symmetry unless such an order lowers it. All this is at 0 K, for perfectly ordered crystals, without zero-point energy, spin–orbit coupling, a Hubbard U or long-range dispersion forces. VASP gives the energies, forces and stresses, and our own optimiser moves the atoms and the cell, with the stress corrected for the finite cutoff."}, "values": {"volume_Å3_per_atom": 19.84, "density_g_per_cm3": 9.62, "formation_energy_eV_per_atom": -0.685, "band_gap_eV": 0.0, "magnetic_order": "none"}, "structure": {"origin_choice": 2, "cell": {"a": 7.809}, "sites": [["La", "8a", 0.125, 0.125, 0.125], ["Rh", "16d", 0.5, 0.5, 0.5]], "relaxed_in": "LAK", "starting_structure": "a measured one from the Crystallography Open Database", "before_relaxation": {"space_group": "Fd-3m", "origin_choice": 2, "cell": {"a": 7.628}, "sites": [["La", "8a", 0.125, 0.125, 0.125], ["Rh", "16d", 0.5, 0.5, 0.5]]}}, "measured": ["Measured at an unlisted temperature: a = 7.628 Å (Transactions of the Metallurgical Society of AIME 245, 1561, 1969; COD 1539384). The relaxed volume is 7.3% larger."], "notes_on_the_results": {"notes": ["Relaxed LaRh₂: space group Fd-3m, 6 atoms in the primitive cell, 19.84 Å³ per atom, 9.62 g/cm³", "Neighbours: La has 12 Rh at 3.24 Å and 4 La at 3.38 Å. Rh has 6 Rh at 2.76 Å and 6 La at 3.24 Å [icosahedron].", "Formation energy: −0.685 eV per atom, from double hcp La (space group P6_3/mmc, antiferromagnetic in LAK, unlike the real metal) and fcc Rh (space group Fm-3m).", "Magnetism: no moments. No lower state came from starting with parallel spins.", "Band gap (LAK): none, so it is a metal. The density of states at the Fermi level, averaged over about 0.1 eV, is 0.47 per eV per atom."]}, "run_times": {"this_calculation": ["The learned potential PET-MAD, first guess at the structure, which DFT may not use (6 atoms): 12 s on 4 vCPUs (AMD EPYC).", "VASP, LAK single point, 4 runs (6 atoms): from 80 s (4×4×4 k-mesh, spin-polarised, light settings) to 5.2 min (7×7×7 k-mesh) on 4 vCPUs (AMD EPYC), summing to 11 min.", "The learned potential PET-OMat, finite-difference Hessian to precondition DFT's relaxation (6 atoms): 10 s on 4 vCPUs (AMD EPYC).", "VASP, LAK relaxation (6 atoms, 6×6×6 k-mesh, 4 steps): 7.0 min on 4 vCPUs (AMD EPYC).", "VASP, LAK single point with band energies (6 atoms, 7×7×7 k-mesh, bands at 45 k-points): 3.4 min on 4 vCPUs (AMD EPYC).", "Together these used 89 vCPU-minutes."]}}